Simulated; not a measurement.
{"formula": "V4Sn2CN", "space_group": "P-3m1", "property": "optical response and colour of a metal", "method": {"name": "r²SCAN", "program": "dft", "known_error": "In our tests on 21 metals, its reflectance near 633 nm missed the measured one by 4 percentage points in the median, but by 19 to 28 in copper, TiN and AuAl₂, and in an earlier test by 38 in VN."}, "notes": ["The spectrum is that of independent particles, without local fields or spin–orbit coupling. The free electrons' damping isn't calculated, but taken as 0.1 eV. The transitions between bands are smeared by 0.1 eV, and their lifetimes, which would smooth peaks and dips, are left out.", "A reflectance is a flat surface's at normal incidence, and the colour is that of its mirror reflection in daylight. They and ε are means over polarisations. The film is free-standing and has that mean ε, and the sunlight is AM1.5G. The sphere is far smaller than the wavelength, and a value for a range is a mean over photon energy. The dip is the lowest clear local minimum from 390 to 750 nm, and its place is only rough.", "These are the figures of the magnetic order that is given, and can change much with that order. The plasma energy and colour can be far off if the moments are false.", "The lowest plasmon is taken as the first energy at which ε₁ rises through zero with an ε₂ under 2, or under 5 if that zero is sharp. The strongest peak of energy loss can lie far higher. Over 8 eV ε₁ often grazes zero, so the plasmon can be many eV wide, and another zero could have counted. Its energy hasn't been tested against measurement.", "The remaining notes are on the crystal's structure and ground state.", "r²SCAN can give a metal moments that are too large, or that the real one lacks, and can choose the wrong order."], "values": {"unscreened_plasma_energy_of_free_electrons_eV": 3.54, "least_unscreened_plasma_energy_over_polarisations_eV": 2.3, "polarisation_of_plasmon_and_onset": "across c", "lowest_plasmon_eV": 16.71, "interband_onset_eV": null, "reflectance_percent": {"450 nm": 45, "550 nm": 47, "633 nm": 50, "650 nm": 50}, "permittivity_at_633_nm": {"ε1": 2.8, "ε2": 19}, "dip_in_reflectance": {"wavelength_nm": 420, "reflectance_percent": 44}, "interband_ε2": {"0.5 eV": 83, "0.75 eV": 41, "1 eV": 34, "1.25 eV": 31, "1.5 eV": 25, "2 eV": 18, "3 eV": 15, "5 eV": 12}, "colour_CIELAB": {"L*": 75, "a*": 0, "b*": 3, "C*": 3}, "sunlight_absorbed_by_an_opaque_piece_percent": 45, "daylight_through_a_10_nm_film_percent": 26, "width_of_hyperbolic_range_eV": 0.0, "absorption_of_a_small_sphere_in_water_um2_per_um3": {"400 to 700 nm": 14, "700 to 1350 nm": 5.4}, "mean_interband_ε2_from_800_to_2500_nm": 38}, "structure": {"cell": {"a": 3.12, "c": 12.949}, "sites": [["V", "2d", "1/3", "2/3", 0.0766], ["V", "2d", "1/3", "2/3", 0.4261], ["Sn", "2d", "1/3", "2/3", 0.7503], ["C", "1a", 0, 0, 0], ["N", "1b", 0, 0, 0.5]], "relaxed_in": "r²SCAN", "starting_structure": "a calculated one from the Open Quantum Materials Database"}, "ground_state": {"method": "r²SCAN", "program": "dft", "energy_above_hull_meV_per_atom": 85, "magnetic_order": "antiferromagnetic"}, "notes_on_the_results": {"notes": ["The free electrons' plasma energy is 3.54 eV (4.0 across c and 2.3 along c). The plasmon is given for light polarised across c, where the crystal conducts best. That polarisation's ε₁ first rises through zero at 1.73 eV, but with an ε₂ of 17 that is too damped to count as a plasmon. The lowest zero that is sharp, or has little loss, is the plasmon at 16.71 eV.", "For light polarised across c, the ε₂ of the transitions between bands is already over 1 at 0.3 eV, the lowest energy that is looked at, so no onset is given. A clear window, in which it stays under 1 just above the plasmon, is looked for only where the plasmon lies under 5 eV.", "At 633 nm, depending on the polarisation, it reflects 48% across c and 54% along c, a contrast of 6 points.", "The absorption of a small sphere of it in water has no strong, clear peak between 0.5 and 5 eV, but rises to 46 μm² per μm³ by 5 eV. The sphere's plasmon needs ε₁ near −3.5 and a small ε₂.", "From 3.86 eV to 4.75 eV, ε₁ is negative for one polarisation and positive for another, and that is the widest of several such stretches. But to count as hyperbolic it has to be larger in size than ε₂ in both, and no such range is 0.05 eV wide. Within that stretch it comes nearest at 4.32 eV, where ε is −3.7 + 13i across c and 5.5 + 16i along c."]}, "run_times": {"this_property": ["r²SCAN single point with independent-particle optics (8 atoms, 972 k-points, 101 bands, k·p interpolation between the k-points, spin-polarised): 55 s on 16 vCPUs (AMD EPYC)."]}}